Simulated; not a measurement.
{"formula": "GeSiON2", "space_group": "P2_1", "property": "band gap under pressure", "method": {"name": "r²SCAN, from cells of slightly less and more volume with the shape and atoms relaxed, at 0 K", "program": "dft", "known_error": "In our tests of r²SCAN on nine mostly stiff crystals without moments, the gap's dE/d ln V was on average 1.0 eV from the measured one and its dE/dP 7 meV per GPa, though a soft crystal's error per GPa can be many times that."}, "notes": ["The remaining notes are on the crystal's structure and ground state.", "The gap in r²SCAN is typically 20 to 30% too narrow, by our tests."], "caution": "Some of these results are doubtful; see the notes after them.", "structure": {"cell": {"a": 5.355, "b": 4.981, "c": 5.374, "beta": 116.65}, "sites": [["Ge", "2a", 0.0245, 0, 0.177], ["Si", "2a", 0.3326, 0.4985, 0.4774], ["O", "2a", 0.2353, 0.4326, 0.7171], ["N", "2a", 0.0929, 0.3566, 0.1696], ["N", "2a", 0.3498, 0.8371, 0.4203]], "relaxed_in": "r²SCAN", "starting_structure": "a calculated one from the Materials Project"}, "values": {"gap_slope_with_pressure_meV_per_GPa": null, "gap_slope_with_log_volume_eV": null, "least_direct_gap_slope_with_log_volume_eV": -8.45, "hydrostatic_bulk_modulus_GPa": 103}, "ground_state": {"method": "r²SCAN", "program": "dft", "energy_above_hull_meV_per_atom": 50, "band_gap_eV": 4.47, "magnetic_order": "none"}, "notes_on_the_results": {"notes": ["With 2% less and more volume (steps of 0.02 in ln V), and the shape and atoms relaxed, the pressure changes by +1.99 and −2.12 GPa, which is a bulk modulus of 103 GPa. Each 1% of volume changes a by 0.30%, b by 0.29% and c by 0.35%, and the angles too.", "The r²SCAN gap changes by +85 meV when squeezed and by −163 meV when stretched. Those make no single slope, as the top of the valence bands moves to another k-point when squeezed. The squeezed side alone gives a dE/d ln V of −4.27 eV and the stretched side −8.14, and neither counts as a result.", "The least direct gap changes by +162 meV when squeezed and by −176 meV when stretched, so its dE/d ln V is −8.45 eV and its dE/dP is 82.1 meV per GPa."]}, "run_times": {"this_property": ["r²SCAN relaxation in a fixed cell, 7 runs (10 atoms, 300 k-points): from 11 s (2 steps) to 21 s (5 steps) on 16 vCPUs (AMD EPYC), summing to 1.9 min.", "r²SCAN single point with band energies, 3 runs (10 atoms, 72 k-points): from 15 s to 16 s (both of those: bands at 85 k-points) on 4 vCPUs (AMD EPYC), summing to 47 s.", "Together these used 34 vCPU-minutes."]}}